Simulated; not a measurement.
{"formula": "Mg2TaVO6", "space_group": "R3", "property": "dielectric response", "method": {"name": "r²SCAN+U (U = 1 eV on V) finite displacements for the vibrations and the Born charges, by forces and Berry phases, and HSE06 perturbation theory for the electronic permittivity, at 0 K, in its magnetic order and averaged over that order's domains", "program": "dft", "known_error": "In our tests of this method on magnetic insulators in which HSE06 gave a value, most of them with a U, the electronic permittivity was typically 5% from the measured one (12 crystals, whose mean errors reached 10%), and the static one typically 7% (15, many measured at room temperature, whose mean errors reached 21%)."}, "notes": ["Perturbation theory here doesn't take r²SCAN with spin, so the electronic permittivity is HSE06's, on the same structure.", "The indices and the reflectance, at normal incidence, hold well below the gap and above the vibrations, and the polarisability is by Clausius and Mossotti's relation. A single permittivity is a mean over directions, and the single index and the reflectance follow from the mean electronic permittivity. The principal indices are listed lowest first, and the birefringence is their spread.", "Tensors have x along a and y in the plane of a and b, and a Born tensor is that of the atom at its site's listed position, with a row for each direction of the field. An element's sites are numbered in the structure's order.", "The listed frequencies are harmonic, at Γ and transverse, with each degenerate set given once. Stability away from Γ wasn't calculated.", "The static permittivity is for a cell that keeps its shape, so it leaves out any part from a piezoelectric strain.", "The values leave out spin–orbit coupling.", "The remaining notes are on the crystal's structure and ground state.", "In our tests on oxides, the gap in r²SCAN with a U missed measured ones by 0.5 eV on average, and was about as often too wide as too narrow.", "r²SCAN+U can choose the wrong magnetic order, or give one to a crystal that really has none."], "values": {"static_permittivity": 21.0, "electronic_permittivity": 4.14, "ionic_permittivity": 16.8, "refractive_index": 2.04, "principal_refractive_indices": [2.025, 2.041, 2.041], "birefringence": 0.016, "reflectance_below_the_gap": 0.116, "electronic_polarisability_Å3_per_formula_unit": 12.9, "static_permittivity_tensor": [[21.6, 0, 0], [0, 21.6, 0], [0, 0, 19.7]], "electronic_permittivity_tensor": [[4.16, 0, 0], [0, 4.16, 0], [0, 0, 4.1]], "born_charges_e": [{"site": "Mg1", "mean": 2.17, "tensor": [[2.14, 0.34, 0], [-0.34, 2.14, 0], [0, 0, 2.21]]}, {"site": "Mg2", "mean": 2.06, "tensor": [[2.2, -0.2, 0], [0.2, 2.2, 0], [0, 0, 1.76]]}, {"site": "Ta", "mean": 6.66, "tensor": [[6.73, 1.01, 0], [-1.01, 6.73, 0], [0, 0, 6.52]]}, {"site": "V", "mean": 4.04, "tensor": [[4.02, -0.71, 0], [0.71, 4.02, 0], [0, 0, 4.08]]}, {"site": "O1", "mean": -2.45, "tensor": [[-1.79, 0.32, 0.28], [0.43, -3.16, -1.03], [0.44, -1.34, -2.39]]}, {"site": "O2", "mean": -2.53, "tensor": [[-3.04, 0.46, -1.21], [0.64, -2.08, 0.68], [-0.94, 0.51, -2.47]]}], "infrared_active_frequencies_cm-1": [194, 206, 259, 271, 280, 303, 316, 365, 370, 406, 408, 445, 455, 523, 532, 557, 609, 794], "permittivity_that_each_adds": [0.34, 5.37, 1.51, 3.19, 0.2, 0.68, 0.62, 0.04, 0.66, 1.6, 0.0, 0.24, 1.1, 0.21, 0.1, 0.48, 0.48, 0.01], "other_optical_frequencies_cm-1": [], "highest_polar_longitudinal_frequency_cm-1": 813}, "structure": {"cell": {"a": 5.14, "c": 13.871}, "sites": [["Mg", "3a", 0, 0, 0], ["Mg", "3a", 0, 0, 0.4962], ["Ta", "3a", 0, 0, 0.207], ["V", "3a", 0, 0, 0.7078], ["O", "9b", 0.0398, 0.3482, 0.2744], ["O", "9b", 0.0426, 0.6855, 0.776]], "relaxed_in": "r²SCAN+U (U = 1 eV on V)", "starting_structure": "a calculated one from the Alexandria database"}, "ground_state": {"method": "r²SCAN+U", "program": "dft", "energy_above_hull_meV_per_atom": 32, "magnetic_order": "antiferromagnetic"}, "notes_on_the_results": {"notes": ["Of the 16.8 that the ions add to the mean permittivity, 5.37 comes from the vibration at 206 cm⁻¹ (kinetic energy 38% Ta, 35% O and 17% V), 3.19 from that at 271 cm⁻¹ (57% O and 33% V) and 1.60 from that at 406 cm⁻¹ (49% Mg and 43% O). The lowest vibration that adds 0.1 or more is at 194 cm⁻¹ (49% Mg, 31% Ta and 11% V), and adds 0.34. The polar vibrations' mean frequency, weighted by what each adds and taken over inverse squares, is 263 cm⁻¹.", "The lowest optical vibration's kinetic energy is 49% Mg, 31% Ta and 11% V, and the highest one's 100% O.", "For comparison, the crystal was relaxed again and calculated wholly in PBEsol, with a U of 2.4 eV on V. Its volume there is 0.1% smaller. Its gap on the k-mesh is then 1.52 eV. That gives a mean electronic permittivity of 4.96 and a static one of 22.6, with the lowest vibration at 187 cm⁻¹. That relaxation, and any run in PBEsol with phonons or Berry phases, count in this record's times, but not in its values."]}, "run_times": {"this_property": ["r²SCAN+U finite-difference Γ-point phonons with their ground state (20 atoms, 80 k-points, spin-polarised): 15 min on 16 vCPUs (AMD EPYC).", "r²SCAN+U single point with Berry-phase polarisation, 61 runs (20 atoms, 144 k-points, spin-polarised): 25 to 57 s each on 16 vCPUs (AMD EPYC), summing to 44 min.", "HSE06 single point (20 atoms, 24 k-points, spin-polarised): 7.2 min on 16 vCPUs (AMD EPYC).", "HSE06 DFPT permittivity and Born charges with their ground state (20 atoms, 24 k-points, further k-points of its own for the field's response, spin-polarised): 5.6 min on 32 vCPUs (AMD EPYC).", "PBEsol+U single point, 4 runs (20 atoms, spin-polarised): from 12 s (24 k-points, light settings) to 26 s (60 k-points) on 4 vCPUs (AMD EPYC), summing to 77 s.", "PBEsol+U single point (20 atoms, 192 k-points, spin-polarised): 25 s on 16 vCPUs (AMD EPYC).", "PBEsol+U search for the lowest filling of the orbitals, 2 runs (20 atoms, 18 k-points, spin-polarised, light settings): 10 to 66 s each on 4 vCPUs (AMD EPYC).", "PBEsol+U relaxation (20 atoms, 60 k-points, spin-polarised, 6 steps): 18 s on 16 vCPUs (AMD EPYC).", "PBEsol+U single point with band energies, 2 runs (20 atoms, 192 k-points, spin-polarised): 25 s (bands at 22 k-points) and 35 s (bands at 132 k-points) on 16 vCPUs (AMD EPYC).", "PBEsol+U DFPT Γ-point phonons, permittivity and Born charges with their ground state (20 atoms, 80 k-points, further k-points of its own for the field's response, spin-polarised): 3.5 min on 16 vCPUs (AMD EPYC).", "Together these used 22 vCPU-hours."]}}